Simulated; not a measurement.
{"material": "amorphous Sn₅₀Ge₃₀W₂₀ oxide", "nominal_atomic_percent": {"Ge": 9.38, "O": 68.75, "Sn": 15.62, "W": 6.25}, "how_its_cells_were_made": "The learned potential PET-MAD-S 1.6 cooled 6 melts of about 100 atoms (starting temperature 3600 to 4100 K) at 80 to 90 K/ps, with its pressure corrected to DFT's, to 45% of their starting temperature, and then to 300 K in a few ps. VASP, in r²SCAN+rVV10 without spin, then relaxed each glass's atoms and volume at 0 K. Springs kept the hot anions from pairing. So fast a quench leaves more disorder than a real glass has, and the composition may really crystallise or unmix.", "cells": 6, "density": {"method": "The volume that VASP's r²SCAN+rVV10 gave after the learned potential's quench.", "known_error": "It was 4% from the measured density (root mean square) in 45 oxide glasses and dense films.", "g_per_cm3": 5.48}, "thermal_conductivity": {"method": "Calculated by the harmonic theory of Allen and Feldman, in r²SCAN+rVV10 without spin, by our plane-wave PAW DFT code. That relaxed each cell's atoms again at its volume, to 0.003 eV/Å, and found its force constants by perturbation theory, at 500 eV and Γ. They were interpolated to 4×4×4 wavevectors, with the long-ranged forces of the Born charges. A mode's diffusivity sums its couplings to the others by the heat flux, and we gave that sum's delta function a Gaussian's standard deviation of 1 to 1.1 meV, which is four spacings of the lower half of the modes. The modes have Bose–Einstein statistics, and the structure is frozen at every temperature. Anharmonicity, the long free paths of sound waves, any electrons' heat and a film's interfaces are left out.", "known_error": "It usually reads low, and it failed its check on films. For about 55 bulk oxide glasses at room temperature, it gave a median 0.8 of the measured value, and 0.65 to 1.1 for eight in ten. About a quarter of those were measured as diffusivities, which we multiplied by our own heat capacities. For 19 oxide and nitride films the median was 0.8 too, but that range was 0.5 to 1.6, and it predicted the changes between one laboratory's films no better than assuming none. In–Zn and In–Ga–Zn oxides read 0.45 to 0.75, and no oxide of Hf or Zr could be checked. Other temperatures are nearly unchecked, and the cold values can be much lower still, as Si₃N₄'s was at 100 K.", "numerical_tests": "In tests on three to fourteen oxide cells each, other k-points, a higher cutoff or HSE06 moved the value at 300 K by under 2%. Twice the atoms moved Al₂O₃'s by 2%, and SiO₂'s by −1 ± 8%. VASP's force constants, with our own sum, agreed within 3% in two cells.", "cautions": ["Some of these results are doubtful; see the notes after them."], "at_300_k_w_per_m_k": 0.546, "its_standard_error_over_the_cells": 0.01, "by_cell_at_300_k_w_per_m_k": {"1": 0.592, "2": 0.539, "3": 0.544, "4": 0.489, "5": 0.556, "6": 0.557}, "thermal_diffusivity_at_300_k_mm2_per_s": 0.263, "by_temperature_w_per_m_k": {"100 K": 0.325, "150 K": 0.414, "200 K": 0.473, "250 K": 0.515, "300 K": 0.546, "400 K": 0.587, "500 K": 0.611, "600 K": 0.626}, "notes_on_the_results": {"cautions": ["In cells 1, 4 and 6, some interpolated modes away from Γ are imaginary, and are left out."]}}, "minimum_thermal_conductivity": {"method": "Cahill and Pohl's formula, for comparison, with the speeds of sound from Voigt's averages of VASP's r²SCAN+rVV10 elastic constants. For those a learned potential proposed how the ions follow a strain.", "known_error": "For about 75 oxides and nitrides, the value at 300 K was a median 1.0 times the measured one, and 0.7 to 1.6 for eight in ten. Such cells' Young's moduli average about a fifth under the measured ones, so the speeds are probably a tenth low.", "longitudinal_and_transverse_speeds_km_per_s": [3.8, 2.15], "at_300_k_w_per_m_k": 0.71, "at_high_temperature_w_per_m_k": 0.76}, "thermodynamics": {"method": "Our harmonic sums over the same r²SCAN+rVV10 modes of our DFT code, at constant volume.", "known_error": "They weren't checked against measurements. They leave out anharmonicity, expansion, the glass transition and the configurational entropy.", "heat_capacity_j_per_g_k": {"100 K": 0.168, "150 K": 0.242, "200 K": 0.3, "250 K": 0.345, "300 K": 0.379, "400 K": 0.426, "500 K": 0.454, "600 K": 0.472}, "vibrational_entropy_at_300_k_j_per_k_and_mole_of_atoms": 20.2, "zero_point_energy_mev_per_atom": 73.4}, "vibrations": {"method": "Our sums over the same harmonic r²SCAN+rVV10 modes and Allen–Feldman diffusivities of our DFT code, with the cells pooled. A participation ratio is 1 where all atoms share a mode's energy equally.", "known_error": "They weren't checked against measurements. In four cells of various glasses, VASP's wavenumbers agreed within about 5 cm⁻¹ (root mean square). So small a cell describes the lowest band poorly, and overstates a localised mode's participation ratio.", "columns": ["per cent of the modes", "their mean diffusivity in mm²/s", "per cent of the conductivity at 300 K", "their mean participation ratio at Γ", "per cent of the infrared intensity at Γ, by the Born charges of every cell"], "by_wavenumber_per_cm": {"0 to 100": [10.9, 0.507, 28.6, 0.28, 1.0], "100 to 200": [18.4, 0.321, 29.6, 0.38, 4.8], "200 to 300": [16.9, 0.248, 19.5, 0.38, 9.5], "300 to 400": [11.7, 0.173, 8.5, 0.27, 9.4], "400 to 500": [10.5, 0.123, 4.6, 0.18, 11.2], "500 to 600": [8.2, 0.112, 2.8, 0.14, 11.2], "600 to 700": [5.2, 0.114, 1.5, 0.1, 13.3], "700 to 800": [7.2, 0.177, 2.5, 0.14, 19.7], "800 to 900": [6.7, 0.198, 2.0, 0.14, 16.0], "900 to 1000": [3.4, 0.088, 0.4, 0.08, 3.5], "1000 to 1100": [0.8, 0.006, 0.0, 0.02, 0.5]}}, "dielectric_response": {"method": "Perturbation theory in r²SCAN+rVV10 by our DFT code, on a shifted 2×2×2 mesh, with the ions' part from the harmonic modes at Γ. One soft mode can dominate that part in a cell, so these are medians over every cell.", "known_error": "These weren't themselves checked against measurements. In 356 oxide cells both constants were a median 2% above those of a method in VASP, whose static constant erred by about 25% against measured oxides. That one was 1.6 to 1.8 times too high for five of nine films with much La or Zr, and only 0.4 to 0.6 of the four highest measured constants, those of Nb₂O₅, SrTa₂O₆, LaLuO₃ and a bismuth borate.", "electronic_dielectric_constant": 3.61, "static_dielectric_constant": 11.1, "mean_born_charges_e": {"Ge": 3.53, "O": -1.88, "Sn": 4.12, "W": 5.1}}, "run_times": ["r²SCAN+rVV10 relaxation, perturbation theory with a field and Allen–Feldman sums in our DFT code, 6 runs (99 to 103 atoms): 573 to 917 s each on 16 vCPUs (AMD EPYC)."]}